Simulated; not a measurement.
{"formula": "CsH2BrF8", "space_group": "C2/m", "property": "relaxed structure and formation energy", "method": {"name": "r²SCAN", "program": "dft", "known_error": "On oxides and halides in our tests, it missed measured formation enthalpies by 0.07 eV per atom and volumes by 1% on average. Its competing phases and elements may have used any of our builds. Put on one zero, their energies agreed within 0.13 meV per atom in nine of ten, but about one magnetic run in fifty ended in another state."}, "notes": ["The hull is built from a list of measured and predicted phases of these elements, in the same method. Most of those were relaxed by a learned potential and then loosely by DFT, which in a few left the potential's cell as it was.", "A label such as F1 counts that element's sites, in the structure's order.", "The formation energy is relative to bcc Cs, H₂ molecules, solid Br₂ and F₂ molecules.", "Our list of phases has no other structure of this formula, so none was compared.", "The gap of a halide in r²SCAN is typically 25 to 35% too narrow, by our tests."], "values": {"formation_energy_eV_per_atom": -1.578, "energy_above_hull_meV_per_atom": 32, "cohesive_energy_eV_per_atom": 2.72, "band_gap_eV": 4.02, "gap_is_direct": false, "least_direct_gap_eV": 4.1, "density_g_per_cm3": 3.03, "volume_Å3_per_atom": 16.75, "magnetic_order": "none", "dimensions_of_bonding": 3, "is_polar": false, "nearest_neighbours_Å": {"H–F": 0.95, "Br–F": 1.87, "Cs–F": 3.1}, "neighbours": {"Cs": "10 F (4 at 3.10, 4 at 3.26 and 2 at 3.31 Å)", "H": "1 F at 0.95 Å, facing 1 F at 1.62 Å (F–H···F 169°)", "Br": "6 F (4 at 1.87 and 2 at 1.90 Å) [BrF₆ octahedron]", "F1": "1 H at 1.62 Å (bonded to another atom) and 1 Br at 1.90 Å", "F2": "1 H at 0.95 Å and 3 Cs (2 at 3.26 and 1 at 3.31 Å)", "F3": "1 Br at 1.87 Å and 1 Cs at 3.10 Å"}, "lowest_mixture_of_other_formulas": [{"formula": "CsH4F5", "space_group": "I4_1/a", "share_of_atoms": 0.417, "formation_energy_eV_per_atom": -1.996, "structure_is_by_analogy": true}, {"formula": "CsBrF6", "space_group": "R-3", "share_of_atoms": 0.333, "formation_energy_eV_per_atom": -1.589, "structure_is_from": "the Materials Project"}, {"formula": "BrF5", "space_group": "P-1", "share_of_atoms": 0.25, "formation_energy_eV_per_atom": -0.994, "structure_is_by_analogy": true}], "energy_above_that_mixture_meV_per_atom": 32}, "structure": {"cell": {"a": 8.936, "b": 5.573, "c": 8.315, "beta": 103.93}, "sites": [["Cs", "2a", 0, 0, 0], ["H", "4i", 0.2964, 0, 0.7515], ["Br", "2c", 0, 0, 0.5], ["F", "4i", 0.2194, 0, 0.5547], ["F", "4i", 0.3219, 0, 0.8694], ["F", "8j", 0.0043, 0.2337, 0.6626]], "relaxed_in": "r²SCAN", "before_relaxation": {"source": "a calculated one from the Alexandria database", "space_group": "C2/m", "cell": {"a": 8.355, "b": 5.985, "c": 8.381, "beta": 103.36}, "sites": [["Cs", "2a", 0, 0, 0], ["H", "4i", 0.3105, 0, 0.7497], ["Br", "2c", 0, 0, 0.5], ["F", "4i", 0.2363, 0, 0.5526], ["F", "4i", 0.3343, 0, 0.8684], ["F", "8j", 0.0069, 0.2201, 0.6635]]}}, "notes_on_the_results": {"notes": ["DFT reaches this structure both by itself and after a learned potential has taken the relaxation's first steps. No distortion of lower symmetry was looked for, except any that an order of spins or orbitals brings, so the crystal may be unstable against one.", "No moments survive from a start with parallel spins.", "The band gap is indirect, from a point near k = (0, 0.55, 0.5) to Γ. The least direct gap lies at the zone-boundary point k = (0.5, 0.5, −0.5). Here k is in the reciprocal axes of the conventional cell."]}, "run_times": {"relaxation_and_ground_state": ["The learned potential PET-MAD, first guess at the structure, which DFT may not use (12 atoms): 13 s on 4 vCPUs (AMD EPYC).", "r²SCAN single point, 3 runs (12 atoms): from 13 s (48 k-points, spin-polarised) to 20 s (196 k-points) on 4 vCPUs (Intel Xeon), summing to 51 s.", "r²SCAN relaxation, 3 runs (12 atoms): from 10 s (30 k-points, 3 steps) to 24 s (50 k-points, 7 steps) on 4 vCPUs (Intel Xeon), summing to 50 s.", "r²SCAN single point with band energies, 2 runs (12 atoms, 48 k-points): 11 s (bands at 26 k-points) and 27 s (bands at 79 k-points) on 4 vCPUs (Intel Xeon).", "Together these used 10 vCPU-minutes."]}}